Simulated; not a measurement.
{"formula": "La2Pt4GaP3", "space_group": "P-4m2", "property": "band gap", "method": {"name": "HSE06, without phonons or spin–orbit coupling, but for the values that name the coupling", "program": "dft", "known_error": "In our tests HSE06 closed several narrow gaps, of up to 0.3 eV, and an optical one of 0.75 eV. A zero can also be false where the real crystal has a lower symmetry."}, "values": {"band_gap_eV": 0.0, "band_gap_with_spin_orbit_eV": 0.0}, "structure": {"cell": {"a": 4.297, "c": 9.884}, "sites": [["La", "2g", 0, 0.5, 0.247], ["Pt", "1a", 0, 0, 0], ["Pt", "1b", 0.5, 0.5, 0], ["Pt", "2g", 0, 0.5, 0.6267], ["Ga", "1c", 0.5, 0.5, 0.5], ["P", "1d", 0, 0, 0.5], ["P", "2g", 0, 0.5, 0.8686]], "relaxed_in": "r²SCAN", "starting_structure": "a calculated one from the Alexandria database"}, "ground_state": {"method": "r²SCAN", "program": "dft", "energy_above_hull_meV_per_atom": 109, "band_gap_eV": 0.0, "band_gap_with_spin_orbit_eV": 0.0, "magnetic_order": "none"}, "notes_on_the_results": {"notes": ["When HSE06 is made self-consistent with spin–orbit coupling, there is still no gap."]}, "run_times": {"this_property": ["HSE06 single point with band energies (10 atoms, 147 k-points, bands at 7 k-points): 79 s on 16 vCPUs (Intel Xeon).", "r²SCAN+SOC single point with band energies (10 atoms, 144 k-points, with a search for the band edges over many further k-points): 36 s on 16 vCPUs (Intel Xeon).", "HSE06+SOC single point with band energies (10 atoms, 147 k-points, bands at 3 k-points): 4.1 min on 32 vCPUs (Intel Xeon).", "Together these used 2.7 vCPU-hours."]}}